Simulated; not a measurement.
{"series": "infrared bands: on hydroxylated monoclinic HfO₂(-111), with 2.3 terminal OH and 2.3 bridging OH per nm²: HfL₄ binds at O–H and loses L as HL", "what_changes": "the ligand L", "about": "These values are gathered from the members' own records, and the series may have further members that aren't given here. A pair of members is compared in the methods that have both. The methods disagree on it if two put it in opposite orders, each by more than any stated margin, and it's otherwise too close to tell if one is within that margin. Signs are counted likewise. A percentage is null where the mean size is within the margin. Agreement between methods doesn't show that they're right.", "quantities": [{"quantity": "the harmonic wavenumber of the mean O–H stretch of OH on A and M, after the step, in cm⁻¹", "methods_and_checks": ["Plane-wave PAW DFT on slabs in VASP 6.6.1, with each method's force constants at its own minimum, for the atoms around the named group alone. In the quantity's name, M stands for an added group's central atom, A for one of the face's own atoms other than C, N, O or a chalcogen, and Hal for a halogen. A mean is over r²SCAN+rVV10's modes of that motion, by our code's assignment, whatever their phase or intensity, so neither it nor a highest mode need be where a member's band peaks. The other methods' modes are matched to those. Anharmonicity, which these values lack, lowers a stretch of H by about 4%, or more if it's hydrogen-bonded. Against 27 measured bands of groups on oxides and nitrides, mostly as powders or films, r²SCAN+rVV10's wavenumbers (with anharmonicity for stretches of H, and otherwise harmonic) are a median 1.5% off, or 27 cm⁻¹, with 11 too high. 25 are within 6%, and the worst is 9% off. Of 24 differences of 20 cm⁻¹ or more between like bands, 19 have the right sign, and their median error is 60%. 2 more measured bands couldn't be matched with a calculated one. 1 hadn't finished, and couldn't turn the verdict. That missed our marks, which were a median of 2.5%, nine in ten within 6%, four signs in five, and differences to 50%."], "members": [{"member": "Br", "note": "Here it's the mean O–H stretch of OH on two Hf.", "r²SCAN+rVV10": 3784.0, "rev-vdW-DF2": 3650.0, "PBEsol": 3661.0}, {"member": "Cl", "note": "Here it's the mean O–H stretch of OH on two Hf.", "r²SCAN+rVV10": 3787.0, "rev-vdW-DF2": 3654.0, "PBEsol": 3657.0}], "agreement": {"margin": 10.0, "all methods": {"on_each_member's_sign": {"agree": 2, "disagree": 0}, "on_each_pair's_order": {"agree": 0, "disagree": 0, "too_close_to_tell": 1}}, "rev-vdW-DF2 against r²SCAN+rVV10": {"on_each_member's_sign": {"agree": 2, "disagree": 0}, "on_each_pair's_order": {"agree": 0, "disagree": 0, "too_close_to_tell": 1}, "mean_difference": -134.0, "mean_absolute_difference_as_percent_of_the_mean_size": 3.5, "mean_absolute_difference_in_changes_between_members_as_percent_of_their_mean_size": null}, "PBEsol against r²SCAN+rVV10": {"on_each_member's_sign": {"agree": 2, "disagree": 0}, "on_each_pair's_order": {"agree": 0, "disagree": 0, "too_close_to_tell": 1}, "mean_difference": -126.0, "mean_absolute_difference_as_percent_of_the_mean_size": 3.3, "mean_absolute_difference_in_changes_between_members_as_percent_of_their_mean_size": null}}}, {"quantity": "the harmonic wavenumber of the highest heavy-atom stretch of OH on two A, after the step, in cm⁻¹", "methods_and_checks": ["Plane-wave PAW DFT on slabs in VASP 6.6.1, with each method's force constants at its own minimum, for the atoms around the named group alone. In the quantity's name, M stands for an added group's central atom, A for one of the face's own atoms other than C, N, O or a chalcogen, and Hal for a halogen. A mean is over r²SCAN+rVV10's modes of that motion, by our code's assignment, whatever their phase or intensity, so neither it nor a highest mode need be where a member's band peaks. The other methods' modes are matched to those. Anharmonicity, which these values lack, lowers a stretch of H by about 4%, or more if it's hydrogen-bonded. Against 27 measured bands of groups on oxides and nitrides, mostly as powders or films, r²SCAN+rVV10's wavenumbers (with anharmonicity for stretches of H, and otherwise harmonic) are a median 1.5% off, or 27 cm⁻¹, with 11 too high. 25 are within 6%, and the worst is 9% off. Of 24 differences of 20 cm⁻¹ or more between like bands, 19 have the right sign, and their median error is 60%. 2 more measured bands couldn't be matched with a calculated one. 1 hadn't finished, and couldn't turn the verdict. That missed our marks, which were a median of 2.5%, nine in ten within 6%, four signs in five, and differences to 50%."], "members": [{"member": "Br", "note": "Here it's the highest heavy-atom stretch of OH on two Hf.", "r²SCAN+rVV10": 491.0, "rev-vdW-DF2": 483.0, "PBEsol": 498.0}, {"member": "Cl", "note": "Here it's the highest heavy-atom stretch of OH on two Hf.", "r²SCAN+rVV10": 493.0, "rev-vdW-DF2": 483.0, "PBEsol": 498.0}], "agreement": {"margin": 10.0, "all methods": {"on_each_member's_sign": {"agree": 2, "disagree": 0}, "on_each_pair's_order": {"agree": 0, "disagree": 0, "too_close_to_tell": 1}}, "rev-vdW-DF2 against r²SCAN+rVV10": {"on_each_member's_sign": {"agree": 2, "disagree": 0}, "on_each_pair's_order": {"agree": 0, "disagree": 0, "too_close_to_tell": 1}, "mean_difference": -9.0, "mean_absolute_difference_as_percent_of_the_mean_size": 1.8, "mean_absolute_difference_in_changes_between_members_as_percent_of_their_mean_size": null}, "PBEsol against r²SCAN+rVV10": {"on_each_member's_sign": {"agree": 2, "disagree": 0}, "on_each_pair's_order": {"agree": 0, "disagree": 0, "too_close_to_tell": 1}, "mean_difference": 6.0, "mean_absolute_difference_as_percent_of_the_mean_size": 1.2, "mean_absolute_difference_in_changes_between_members_as_percent_of_their_mean_size": null}}}]}